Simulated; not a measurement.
{"formula": "Li2PbTeO6", "space_group": "R3", "property": "refractive index and optical absorption", "method": {"name": "r²SCAN by independent particles, moved to HSE06's gap, without excitons, local fields, phonons or spin–orbit coupling", "program": "dft", "known_error": "In our tests on 54 crystals with direct gaps over 1.2 eV, it missed the refractive index measured below the gap by 3% on average, while Abbe numbers were about a quarter too high, and absorption near the edge was often only half the measured."}, "notes": ["If p, d or f levels of Pb and Te form a band edge, spin–orbit coupling mixes them, which can brighten a weak or forbidden transition, though not one that parity forbids.", "The onsets share the error of HSE06's gap. In our tests on 150 semiconductors to which it gave 1 to 4 eV, HSE06 missed the measured gap by 0.3 eV on average, and was up to about 1 eV too narrow in ionic ones.", "The remaining notes are on the crystal's structure and ground state.", "The gap in r²SCAN is typically 20 to 30% too narrow, by our tests."], "structure": {"cell": {"a": 5.207, "c": 13.945}, "sites": [["Li", "3a", 0, 0, 0], ["Li", "3a", 0, 0, 0.4904], ["Pb", "3a", 0, 0, 0.2119], ["Te", "3a", 0, 0, 0.705], ["O", "9b", 0.0059, 0.3617, 0.4417], ["O", "9b", 0.0059, 0.7115, 0.6174]], "relaxed_in": "r²SCAN", "starting_structure": "a calculated one from the Alexandria database"}, "values": {"refractive_index_at_long_wavelengths": 2.12, "electronic_permittivity": 4.49, "refractive_index_at_589_nm": 2.23, "refractive_index_at_589_nm_by_polarisation": {"across c": 2.22, "along c": 2.25}, "birefringence_at_long_wavelengths": 0.008, "birefringence_at_589_nm": 0.03, "abbe_number": null, "onset_of_direct_absorption_at_1_per_μm_eV": 2.84, "onset_above_band_gap_eV": 0.36, "onset_of_direct_absorption_at_10_per_μm_eV": 3.53, "direct_absorption_at_589_nm_per_μm": 0, "efficiency_of_an_ideal_solar_cell_0.5_μm_thick_by_direct_absorption_percent": 6.7}, "ground_state": {"method": "r²SCAN", "program": "dft", "energy_above_hull_meV_per_atom": 9, "magnetic_order": "none"}, "notes_on_the_results": {"notes": ["Every transition is moved up by 0.88 eV, which makes the least direct gap 2.65 eV, as in HSE06. The band gap in HSE06 is 2.48 eV, and without phonons nothing is absorbed between the two.", "The transition across r²SCAN's least direct gap, at Γ, is weak: its Kane energy 2|p|²/m is 0.03 eV, as a mean over polarisations (0.04 across c and 0.00 along c). That is summed over the 2 transitions within about 0.03 eV of the lowest. The first transition at that point whose mean Kane energy is 1 eV or more lies 0.24 eV higher.", "The polarisations' onsets lie close together: their spread, from where one reaches 1 per μm to where all do, is 0.01 eV.", "Up to 10 eV, the mean ε₂, smoothed by 0.1 eV, has peaks of 4.5 at 4.4 eV and 3.2 at 6.9 eV.", "The mean index rises by 0.1161 from 656 to 486 nm, for an Abbe number of 10.6, which doesn't count, since the crystal absorbs at or near those wavelengths.", "Sunlight (AM1.5G) offers 6.4 mA/cm² above the band gap of 2.48 eV, of which a film 500 nm thick on a mirror, with no reflection at its front, absorbs 3.4 by direct transitions. With only the radiative loss of a perfect absorber with that gap, a film's efficiency would be 6.7%.", "The remaining notes are on the crystal's structure and ground state.", "The crystal lies 9 meV per atom above another structure of this formula, one from OQMD in space group Pnn2."]}, "run_times": {"this_property": ["HSE06 single point with band energies (10 atoms, 98 k-points, bands at 4 k-points): 31 s on 16 vCPUs (Intel Xeon).", "r²SCAN single point with independent-particle optics (10 atoms, 162 k-points, 81-point k-mesh for the optics, 63 bands, k·p interpolation between the k-points): 40 s on 4 vCPUs (Intel Xeon).", "r²SCAN single point with independent-particle optics (10 atoms, 162 k-points, 1 k-point for the optics, 15 empty bands): 22 s on 4 vCPUs (Intel Xeon).", "Together these used 12 vCPU-minutes."]}}